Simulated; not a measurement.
{"formula": "ZrRu2Si2", "space_group": "I4/mmm", "property": "band gap", "method": {"name": "HSE06, without phonons or spin–orbit coupling", "program": "dft", "known_error": "In our tests HSE06 closed several narrow gaps, of up to 0.3 eV, and an optical one of 0.75 eV. A zero can also be false where the real crystal has a lower symmetry."}, "values": {"band_gap_eV": 0.0}, "structure": {"cell": {"a": 4.078, "c": 9.329}, "sites": [["Zr", "2a", 0, 0, 0], ["Ru", "4d", 0, 0.5, 0.25], ["Si", "4e", 0, 0, 0.3732]], "relaxed_in": "r²SCAN", "starting_structure": "a calculated one from the Open Quantum Materials Database"}, "ground_state": {"method": "r²SCAN", "program": "dft", "energy_above_hull_meV_per_atom": 26, "band_gap_eV": 0.0, "magnetic_order": "none"}, "run_times": {"this_property": ["HSE06 single point with band energies (5 atoms, 243 k-points, bands at 10 k-points): 12 s on 16 vCPUs (AMD EPYC)."]}}